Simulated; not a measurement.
{"material": "amorphous Al₅₅Si₃₀La₁₅ oxynitride with 26% N", "nominal_atomic_percent": {"Al": 22.36, "La": 6.1, "N": 15.43, "O": 43.92, "Si": 12.19}, "how_its_cells_were_made": "The learned potential PET-MAD-S 1.6 cooled 6 melts of about 98 atoms (starting temperature 3700 to 4200 K) at 82 to 92 K/ps, with its pressure corrected to DFT's, to 45% of their starting temperature, and then to 300 K in a few ps. VASP, in r²SCAN+rVV10 without spin, then relaxed each glass's atoms and volume at 0 K. Springs kept the hot anions from pairing. So fast a quench leaves more disorder than a real glass has, and the composition may really crystallise or unmix.", "cells": 6, "density": {"method": "The volume that VASP's r²SCAN+rVV10 gave after the learned potential's quench.", "known_error": "It was 4% from the measured density (root mean square) in 45 oxide glasses and dense films.", "g_per_cm3": 3.65}, "thermal_conductivity": {"method": "Calculated by the harmonic theory of Allen and Feldman, in r²SCAN+rVV10 without spin, by our plane-wave PAW DFT code. That relaxed each cell's atoms again at its volume, to 0.003 eV/Å, and found its force constants by perturbation theory, at 500 eV and Γ. They were interpolated to 4×4×4 wavevectors, with the long-ranged forces of the Born charges. A mode's diffusivity sums its couplings to the others by the heat flux, and we gave that sum's delta function a Gaussian's standard deviation of 1.4 to 1.5 meV, which is four spacings of the lower half of the modes. The modes have Bose–Einstein statistics, and the structure is frozen at every temperature. Anharmonicity, the long free paths of sound waves, any electrons' heat and a film's interfaces are left out.", "known_error": "It usually reads low, and it failed its check on films. For about 55 bulk oxide glasses at room temperature, it gave a median 0.8 of the measured value, and 0.65 to 1.1 for eight in ten. About a quarter of those were measured as diffusivities, which we multiplied by our own heat capacities. For 19 oxide and nitride films the median was 0.8 too, but that range was 0.5 to 1.6, and it predicted the changes between one laboratory's films no better than assuming none. In–Zn and In–Ga–Zn oxides read 0.45 to 0.75, and no oxide of Hf or Zr could be checked. Other temperatures are nearly unchecked, and the cold values can be much lower still, as Si₃N₄'s was at 100 K.", "numerical_tests": "In tests on three to fourteen oxide cells each, other k-points, a higher cutoff or HSE06 moved the value at 300 K by under 2%. Twice the atoms moved Al₂O₃'s by 2%, and SiO₂'s by −1 ± 8%. VASP's force constants, with our own sum, agreed within 3% in two cells.", "at_300_k_w_per_m_k": 0.973, "its_standard_error_over_the_cells": 0.009, "by_cell_at_300_k_w_per_m_k": {"1": 0.965, "2": 1.01, "3": 0.965, "4": 0.974, "5": 0.981, "6": 0.941}, "thermal_diffusivity_at_300_k_mm2_per_s": 0.451, "by_temperature_w_per_m_k": {"100 K": 0.411, "150 K": 0.619, "200 K": 0.774, "250 K": 0.888, "300 K": 0.973, "400 K": 1.08, "500 K": 1.15, "600 K": 1.19}}, "minimum_thermal_conductivity": {"method": "Cahill and Pohl's formula, for comparison, with the speeds of sound from Voigt's averages of VASP's r²SCAN+rVV10 elastic constants. For those a learned potential proposed how the ions follow a strain.", "known_error": "For about 75 oxides and nitrides, the value at 300 K was a median 1.0 times the measured one, and 0.7 to 1.6 for eight in ten. Such cells' Young's moduli average about a fifth under the measured ones, so the speeds are probably a tenth low.", "longitudinal_and_transverse_speeds_km_per_s": [6.47, 3.53], "at_300_k_w_per_m_k": 1.2, "at_high_temperature_w_per_m_k": 1.4}, "thermodynamics": {"method": "Our harmonic sums over the same r²SCAN+rVV10 modes of our DFT code, at constant volume.", "known_error": "They weren't checked against measurements. They leave out anharmonicity, expansion, the glass transition and the configurational entropy.", "heat_capacity_j_per_g_k": {"100 K": 0.201, "150 K": 0.324, "200 K": 0.431, "250 K": 0.52, "300 K": 0.592, "400 K": 0.694, "500 K": 0.758, "600 K": 0.8}, "vibrational_entropy_at_300_k_j_per_k_and_mole_of_atoms": 14.8, "zero_point_energy_mev_per_atom": 91.1}, "vibrations": {"method": "Our sums over the same harmonic r²SCAN+rVV10 modes and Allen–Feldman diffusivities of our DFT code, with the cells pooled. A participation ratio is 1 where all atoms share a mode's energy equally.", "known_error": "They weren't checked against measurements. In four cells of various glasses, VASP's wavenumbers agreed within about 5 cm⁻¹ (root mean square). So small a cell describes the lowest band poorly, and overstates a localised mode's participation ratio.", "columns": ["per cent of the modes", "their mean diffusivity in mm²/s", "per cent of the conductivity at 300 K", "their mean participation ratio at Γ", "per cent of the infrared intensity at Γ, by the Born charges of every cell"], "by_wavenumber_per_cm": {"0 to 100": [5.5, 0.672, 12.6, 0.11, 0.9], "100 to 200": [12.1, 0.547, 21.7, 0.38, 3.2], "200 to 300": [13.8, 0.541, 22.8, 0.46, 4.1], "300 to 400": [13.3, 0.489, 17.9, 0.46, 6.6], "400 to 500": [11.3, 0.391, 10.5, 0.45, 8.3], "500 to 600": [9.4, 0.304, 5.7, 0.36, 9.6], "600 to 700": [9.1, 0.271, 4.0, 0.32, 14.4], "700 to 800": [7.8, 0.212, 2.2, 0.23, 14.8], "800 to 900": [7.1, 0.183, 1.3, 0.15, 17.2], "900 to 1000": [6.0, 0.197, 0.9, 0.13, 11.7], "1000 to 1100": [3.6, 0.166, 0.4, 0.08, 6.4], "1100 to 1200": [1.1, 0.113, 0.1, 0.04, 2.7]}}, "dielectric_response": {"method": "Perturbation theory in r²SCAN+rVV10 by our DFT code, on a shifted 2×2×2 mesh, with the ions' part from the harmonic modes at Γ. One soft mode can dominate that part in a cell, so these are medians over every cell.", "known_error": "These weren't themselves checked against measurements. In 356 oxide cells both constants were a median 2% above those of a method in VASP, whose static constant erred by about 25% against measured oxides. That one was 1.6 to 1.8 times too high for five of nine films with much La or Zr, and only 0.4 to 0.6 of the four highest measured constants, those of Nb₂O₅, SrTa₂O₆, LaLuO₃ and a bismuth borate.", "electronic_dielectric_constant": 3.32, "static_dielectric_constant": 10.9, "mean_born_charges_e": {"Al": 2.69, "La": 3.98, "N": -2.3, "O": -1.99, "Si": 3.1}}, "run_times": ["r²SCAN+rVV10 relaxation, perturbation theory with a field and Allen–Feldman sums in our DFT code, 6 runs (96 to 103 atoms): 284 to 711 s each on 16 vCPUs (AMD EPYC)."]}